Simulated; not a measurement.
{"formula": "Ag2Au8Al3", "space_group": "Cmmm", "property": "Bader charges", "method": {"name": "r²SCAN, with Bader's analysis of the density", "program": "our DFT code", "known_error": "In our tests on over 100 crystals, our DFT code's and VASP's mean charges of an element differed by 0.01 e in the median, and by about 0.3 e at most, in perchlorates, where our DFT code's match a calculation with all the electrons."}, "notes": ["Sites are numbered by element in the order of the structure's list, and are given only where an element's atoms differ by 0.05 e or more.", "A Bader charge is not an oxidation state: in a salt it's usually smaller, and in an alloy it also counts how the atoms share the space.", "Our own script averages the atoms' charges, and gives any maximum of the density on a bond between two like atoms of a non-metal or metalloid to those atoms.", "Electrons between the atoms, as in an electride, count as an atom's unless the density has a maximum there.", "The values leave out spin–orbit coupling."], "structure": {"cell": {"a": 7.785, "b": 14.813, "c": 4.206}, "sites": [["Ag", "4i", 0, 0.2426, 0], ["Au", "4j", 0, 0.1108, 0.5], ["Au", "4j", 0, 0.3692, 0.5], ["Au", "8p", 0.2359, 0.3905, 0], ["Al", "2a", 0, 0, 0], ["Al", "4h", 0.281, 0, 0.5]], "relaxed_in": "r²SCAN", "starting_structure": "a calculated one from the Alexandria database"}, "values": {"mean_charges_e": {"Ag": 0.19, "Au": -0.82, "Al": 2.06}, "charges_of_unlike_sites_e": {"Au1": -0.93, "Au2": -0.69, "Au3": -0.82}, "mean_basin_volumes_Å3": {"Ag": 18.8, "Au": 23.4, "Al": 5.8}}, "ground_state": {"method": "r²SCAN", "program": "our DFT code", "energy_above_hull_meV_per_atom": 87, "magnetic_order": "none"}, "run_times": {"this_property": ["Our DFT code, r²SCAN single point with Bader charges (13 atoms, 360 k-points): 22 s on 16 vCPUs (Intel Xeon)."]}}